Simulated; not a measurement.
{"formula": "K2LaNpTe4", "space_group": "P2/m", "property": "Bader charges", "method": {"name": "r²SCAN+rVV10, with Bader's analysis of the density", "program": "our DFT code", "known_error": "In our tests on over 100 crystals, our DFT code's and VASP's mean charges of an element differed by 0.01 e in the median, and by about 0.3 e at most, in perchlorates, where our DFT code's match a calculation with all the electrons."}, "notes": ["A Bader charge is not an oxidation state: in a salt it's usually smaller, and in an alloy it also counts how the atoms share the space.", "Our own script averages the atoms' charges, and gives any maximum of the density on a bond between two like atoms of a non-metal or metalloid to those atoms.", "The values leave out spin–orbit coupling.", "The remaining notes are on the crystal's structure and ground state.", "A partly filled 5f shell has several states in r²SCAN, and a calculation can end in one that is up to 0.1 eV per atom above the lowest, with another gap and another ranking of the magnetic orders.", "The ground state's moments on neptunium are the spins alone, without the orbital moments that spin–orbit coupling brings. The real moments on neptunium, and their order, may be quite different, or they may vanish.", "Spin–orbit coupling, which is left out, splits the 5f bands of neptunium, and may change the band gap markedly.", "With moments on an open 5f shell, the gap in r²SCAN+rVV10 was typically one to two thirds of HSE06's in our tests, both without spin–orbit coupling, which may narrow them.", "r²SCAN+rVV10 can choose the wrong magnetic order, or give one to a crystal that really has none."], "caution": "The crystal's structure or ground state is in some doubt; see the notes after the results.", "values": {"mean_charges_e": {"K": 0.8, "La": 1.76, "Np": 1.69, "Te": -1.26}, "mean_basin_volumes_Å3": {"K": 22.5, "La": 23.7, "Np": 24.3, "Te": 52.0}}, "structure": {"cell": {"a": 8.029, "b": 4.637, "c": 8.513, "beta": 108.33}, "sites": [["K", "1a", 0, 0, 0], ["K", "1e", 0.5, 0.5, 0], ["La", "1f", 0, 0.5, 0.5], ["Np", "1g", 0.5, 0, 0.5], ["Te", "2m", 0.2444, 0, 0.72], ["Te", "2n", 0.2654, 0.5, 0.2826]], "relaxed_in": "r²SCAN+rVV10", "starting_structure": "a calculated one from the Alexandria database"}, "ground_state": {"method": "r²SCAN+rVV10", "program": "our DFT code", "energy_above_hull_meV_per_atom": null, "magnetic_order": "ferromagnetic", "kind_of_order_is_decided_in_this_method": false}, "notes_on_the_results": {"notes": ["The remaining notes are on the crystal's structure and ground state.", "The magnetic order is undecided, since the lowest states are too close to rank with confidence.", "The gap depends on the order: in r²SCAN+rVV10 and on the same k-points, another state, with opposed spins and no net moment, has a gap that is 0.18 eV wider.", "The f electrons can settle in several states here, and a plain start needn't reach the lowest. So after a first relaxation and search of the magnetic orders, our DFT code searched for it, on coarse settings and with no symmetry imposed. The r²SCAN+rVV10 structure and order were then found again, starting from that search's orbitals, which have less symmetry than the structure that is given, as the final ones may. A lower state may still exist, as in a larger cell. The crystal isn't compared with competing phases, since their orbitals weren't searched in that way. The ground state wasn't run with spin–orbit coupling."]}, "run_times": {"this_property": ["Our DFT code, r²SCAN+rVV10 single point with Bader charges (8 atoms, 128 k-points, spin-polarised): 5.8 min on 4 vCPUs (Intel Xeon)."]}}